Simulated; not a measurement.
{"title": "A matched pair for the selective deposition of Al₂O₃: AlEt₃, with no inhibitor, on Cu(111) and on SiOCH", "precursor": "AlEt₃ [triethylaluminium]", "series": ["Selective deposition: each precursor, with no inhibitor, on two surfaces. The first is bare Cu(111), and the second is methylated amorphous SiO₂ (a model of SiOCH), with 2.8 Si–CH₃ and 1.4 OH per nm²"], "method": "Plane-wave PAW DFT, on periodic slabs. Learned potentials quenched any glass and proposed the poses and paths, and r²SCAN+rVV10 refined the lowest, so it gives the structures, bond lengths and charges. The other functionals' energies are single points on those structures, with hybrids only where the slab has a gap. A lower pose or path may exist, and only a few sorts of first reaction were searched.", "known_errors": "Such calculations failed our test of whether they predict a measured selectivity. A kinetic rule, which we fixed beforehand, turned their energies into a call of growth on one surface, on the other, or with no selectivity. It was right for 22 of 50 published cases (44%), where always saying “no selectivity” is right for 25. Of the 25 selective cases it got 6 and had 3 backwards, and it called 9 of the other 25 selective. Where all the functionals agreed it was right for 19 of 38. On 24 further cases it got 11, as does that same guess. This tests the slabs, the energies and that rule together, and says nothing of any one energy's accuracy. The simpler comparisons of rates that are given here weren't tested themselves, and neither they nor the methods' agreement should be read as a forecast of whether or where a film grows. Each surface is one small, ideal patch, which is taken to stay as it is. A rate is that of the most reactive site that was found, however scarce, so a face with few such sites can seem as reactive as one with many. Steps, grain boundaries, dirt, later reactions, the precursor's decomposition in the gas and the growth of nuclei are left out, so a ratio of first steps' rates isn't a film's selectivity. This method's transition states missed our check against measurements: r²SCAN+rVV10 put 18 of 19, mostly of small molecules on silicon and metals, lower against the gas than experiments do, and was off by 0.38 eV on average (76% of their mean size, or 3.7 decades in a rate at 250 °C), and rev-vdW-DF2 by 0.30 eV (59%). A second check judged r²SCAN+rVV10's mean errors by pass marks that we fixed beforehand. Its measurements are mostly of small molecules, and its desorptions mostly of weakly bound ones, near 200 K. The 55 free-energy barriers to desorption from metals were 22% off, mostly too high, which passes, but is no better than guessing one value for all (rev-vdW-DF2 was 30% off, mostly too low, and misses). Without Au and Ag r²SCAN+rVV10's error is 32%, which would miss. The 31 on bare oxides and graphite were 18% off, which passes (rev-vdW-DF2 was 29% off, and misses). The 20 prefactors of desorption were 1.5 decades off, mostly too high, which only just passes, but is no better than guessing one value for all. The 16 free-energy barriers to a first reaction on metals were 26% off, mostly too low, which misses (rev-vdW-DF2 was 26% off, mostly too low, and misses). The 14 free-energy barriers to a layer's decomposition on metals were 51% off, mostly too high, which misses, and is no better than guessing one value for all (rev-vdW-DF2 was 50% off, and misses). The worst was four times too high, in a perfect layer that left its fragments no free site, and 3 more layers gave no value. The 10 chances that a precursor reacts at a collision were 4.2 decades off, too high in 8, which misses, and is no better than guessing one value for all (rev-vdW-DF2 was 4.0 decades off, too high in 8, and misses). About half of those references are our estimates from the dose that saturates a face, whereas the calculation is for its best site. The 12 chances that H₂ or CH₄ reacts at a collision with a metal were 1.6 decades off, too high in 12, which passes (rev-vdW-DF2 was 1.0 decades off, too high in 10, and passes). The 43 full layers' densities were 27% off, which misses. On metals the outcome was right for 42 of 43 molecules that react on heating, and 18 of 27 that leave whole, which misses. Another 5 of its slowest cases hadn't ended. No rate was checked for a precursor of Mo, Ru or Hf, on a native oxide, or for any precursor on a layer. The SiOCH slab may not be in its lowest form. ", "definitions": "Energies are electronic ones, in eV, with no zero-point term. A binding energy, a top and a reaction energy count from the surface and the molecule apart, and are negative where they lie lower. A reaction's top is its highest saddle, or what stands in for one, and its products may lie higher still. Its barrier is that top above the whole molecule's bound state, as it's given. No barrier was searched between that state and the gas or a path's start, so the desorption barrier is taken as the binding's size. A reaction's values are those of the site where its path was followed, and its product may lie lower at another. A table of the fastest reaction's rates takes each method's own fastest at each temperature. A star marks what is bound to the surface, and ·H a molecule or ligand that has taken up a hydrogen.", "rates": {"about": "Rates are by transition-state theory, from each named method's energies on r²SCAN+rVV10's structures, with a value for each temperature. The spread is the range of the methods' logarithms. rev-vdW-DF2 and optB88-vdW are close kin, so their agreement shows little. Gases are ideal, with their translation, rigid rotation, symmetry number and spin. Calculated vibrations are r²SCAN+rVV10's harmonic ones, of the whole molecule and of the surface's light atoms that it engages. A small imaginary one counts as real, and any under 50 cm⁻¹ is raised to that. Every site is taken to cover 0.2 nm², to match the calculated one, to ignore its neighbours and to trap each molecule that strikes it while it's empty. Desorption follows from that by detailed balance. “At once” marks a constant over kT/h, about 10¹³ s⁻¹, where this theory fails and no spread is given. A reaction's rate is how fast an unreacted site is converted for good, if that were its only reaction. A product can fall back until its by-product leaves, or until a further step uses it up, which is assumed to take a second. Only the time that a site spends unreacted is counted, so a rate can exceed that step's. An H atom that splits off an arriving molecule on a metal is assumed not to return. The rate includes the wait for a molecule, so it can't exceed the collisions, and methods that all reach that limit may still differ on the barrier. Tunnelling, other conformers and a weakly bound molecule's free gliding are left out, so the spread isn't the whole error. These are single steps on an ideal face, and not rates of growth.", "celsius": [150, 250, 350], "pressures_Pa": {"precursor": 10}}, "surfaces": {"Cu(111)": {"is": "bare Cu(111)", "work_function_eV": {"r²SCAN+rVV10": 4.93}}, "SiOCH": {"is": "methylated amorphous SiO₂ (a model of SiOCH), with 2.8 Si–CH₃ and 1.4 OH per nm²", "note": "This is one patch of 1.5 nm² of one glass, whose sites differ from each other and from other patches'. It has strained small rings, and hollows about 5 Å deep. Its methyls are all on top, where a real low-k film also has them inside, and often pores.", "slab's_band_edges_from_the_vacuum_eV": {"r²SCAN+rVV10": {"highest_filled": -7.73, "lowest_empty": -1.43}, "HSE06-D3(BJ)": {"highest_filled": -8.57, "lowest_empty": -1.24}}}}, "precursor_on_the_clean_surfaces": {"Cu(111)": {"cell": "0.88 nm², 64 atoms before the gas, 4×4 k-points and 510 eV", "doubts": ["Some of these results are doubtful; see the notes after them."], "whole_molecule": {"held_by": "3 bonds between its Al and the face's Cu and 1 bond between its C and the face's Cu", "shortest_distances_Å": {"its Al to the face's Cu": 2.53, "its C to the face's Cu": 2.18}, "its_most_stretched_bond": "Al–C, by 11%", "binding_energy_eV": {"r²SCAN+rVV10": -1.45, "rev-vdW-DF2": -1.02, "optB88-vdW": -1.1, "spread": "0.43 eV (30%)"}, "vibrations": "calculated", "desorption": {"log10_prefactor_per_second_at_250_C": 18.4, "log10_rate_constant_per_second": {"r²SCAN+rVV10": [1.6, 4.8, 7.0], "rev-vdW-DF2": [6.7, 9.0, 10.5], "optB88-vdW": [5.8, 8.2, 9.8], "spread": [5.1, 4.2, 3.5]}}}, "fastest_reaction_by_r²SCAN+rVV10_at_250_C": {"equation": "AlEt₃ → C₆H₁₄Al* + H*, by C–H scission", "doubts": ["Some of these results are doubtful; see the notes after them."], "sort": "scission of one of its C–H bonds", "lengths_at_its_top_Å": {"C–H, parting": 2.58}, "bader_charge_of_the_gas's_atoms_at_its_end_e": -0.46, "barrier_eV": {"r²SCAN+rVV10": 0.97, "rev-vdW-DF2": 0.94, "optB88-vdW": 0.93, "spread": "0.04 eV (4%)"}, "top_eV": {"r²SCAN+rVV10": -0.47, "rev-vdW-DF2": -0.08, "optB88-vdW": -0.17, "spread": "0.39 eV (83%)"}, "reaction_energy_eV": {"r²SCAN+rVV10": -1.15, "rev-vdW-DF2": -0.59, "optB88-vdW": -0.58, "spread": "0.57 eV (50%)"}, "vibrations": "calculated", "log10_prefactor_per_second_at_250_C": 13.3, "notes_on_the_results": {"doubts": ["By r²SCAN+rVV10 at 250 °C its H could return within a second, so its rate holds only if that H is carried off.", "On its path the molecule comes near its periodic image, so the values include that contact.", "Its reaction energy is that of a lower form of the product, to which no way was calculated."]}}, "log10_rate_of_the_fastest_reaction_per_site_per_second": {"r²SCAN+rVV10": [3.3, 4.2, 3.7], "rev-vdW-DF2": [1.5, 1.0, 0.7], "optB88-vdW": [2.5, 1.8, 1.4], "spread": [1.8, 3.2, 3.0]}, "other_reactions": [{"equation": "AlEt₃ → AlEt₂* + Et*", "doubts": ["Some of these results are doubtful; see the notes after them."], "r²SCAN+rVV10": {"top_eV": -1.3, "reaction_energy_eV": -1.42}, "notes_on_the_results": {"doubts": ["At 250 °C its product mostly falls back.", "On its path the molecule comes near its periodic image, so the values include that contact."]}}], "notes_on_the_results": {"doubts": ["The bound molecule comes within 2.8 Å of its periodic image, so its energy includes that contact."]}}, "SiOCH": {"cell": "1.45 nm², 109 atoms before the gas, 1×1 k-points and 540 eV", "whole_molecule": {"held_by": "1 bond between its Al and the face's O", "shortest_distances_Å": {"its Al to the face's O": 2.02}, "bader_charge_of_the_bound_molecule_e": 0.03, "binding_energy_eV": {"r²SCAN+rVV10": -1.1, "rev-vdW-DF2": -0.96, "optB88-vdW": -1.21, "HSE06-D3(BJ)": -1.16, "ωB97M-V": -1.13, "spread": "0.25 eV (23%)"}, "vibrations": "calculated", "desorption": {"log10_prefactor_per_second_at_250_C": 19.2, "log10_rate_constant_per_second": {"r²SCAN+rVV10": [7.3, 9.6, 11.1], "rev-vdW-DF2": [9.0, 11.0, 12.3], "optB88-vdW": [6.1, 8.6, 10.3], "HSE06-D3(BJ)": [6.6, 9.1, 10.7], "ωB97M-V": [7.0, 9.4, 10.9], "spread": [2.9, 2.4, 2.0]}}}, "fastest_reaction_by_r²SCAN+rVV10_at_250_C": {"equation": "O–H* + AlEt₃ → O–AlEt₂* + C₂H₆", "sort": "exchange of its Et with the face's O–H", "lengths_at_its_top_Å": {"O–H, parting": 1.1, "Al–C, parting": 2.08, "H–C, forming": 1.6, "Al–O, forming": 1.94}, "barrier_eV": {"r²SCAN+rVV10": 0.31, "rev-vdW-DF2": 0.27, "optB88-vdW": 0.29, "HSE06-D3(BJ)": 0.33, "ωB97M-V": 0.44, "spread": "0.17 eV (55%)"}, "top_eV": {"r²SCAN+rVV10": -0.79, "rev-vdW-DF2": -0.69, "optB88-vdW": -0.91, "HSE06-D3(BJ)": -0.83, "ωB97M-V": -0.69, "spread": "0.22 eV (28%)"}, "reaction_energy_with_the_by_product_in_the_gas_eV": {"r²SCAN+rVV10": -2.14, "rev-vdW-DF2": -2.04, "optB88-vdW": -2.21, "HSE06-D3(BJ)": -2.14, "ωB97M-V": -2.15, "spread": "0.17 eV (8%)"}, "the_same_with_the_product_settled_to_a_lower_form_which_the_rates_do_not_use_eV": {"r²SCAN+rVV10": -2.35, "rev-vdW-DF2": -2.25, "optB88-vdW": -2.47, "HSE06-D3(BJ)": -2.38, "ωB97M-V": -2.37, "spread": "0.22 eV (9%)"}, "desorption_barrier_of_the_by_product_eV": {"r²SCAN+rVV10": 0.47, "rev-vdW-DF2": 0.4, "optB88-vdW": 0.54, "HSE06-D3(BJ)": 0.48, "ωB97M-V": 0.49, "spread": "0.14 eV (30%)"}, "vibrations": "calculated", "log10_prefactor_per_second_at_250_C": 13.2}, "log10_rate_of_the_fastest_reaction_per_site_per_second": {"r²SCAN+rVV10": [4.4, 4.3, 4.1], "rev-vdW-DF2": [4.4, 4.2, 3.6], "optB88-vdW": [4.4, 4.3, 4.3], "HSE06-D3(BJ)": [4.4, 4.3, 4.2], "ωB97M-V": [4.4, 4.2, 3.6], "spread": [0.0, 0.1, 0.7]}}}, "comparison": {"about": "These are calculated steps on ideal slabs, and no forecast of whether or where a film grows, even where the methods agree. A rule that we built on such steps called 22 of 50 published cases of selective deposition rightly (44%), where always saying “no selectivity” gets 25. What follows comes from the same states as the rates above. The precursor's uptake is how often an empty site gains it for at least a second. Where the bound molecule stays that long, every collision is assumed to count, less any that a calculated saddle before that state turns back. Otherwise it's the collisions times the chance of its likeliest reaction that leaves its central atom there. It has a range where a product can fall back or carry that atom off, or where the whole molecule, if it ignored its neighbours, would fill most sites but leaves within a second, as the further step that uses that state up takes a second or no time. Where r²SCAN+rVV10 has a by-product leave within that second, its calculated exit is the further step, and gives no range.", "log10_of_the_precursor's_uptake_on_Cu(111)_over_that_on_SiOCH": {"r²SCAN+rVV10": [0.0, -0.1, -0.3], "rev-vdW-DF2": ["-2.9 to 0.0", "-3.2 to 0.2", "-2.9 to 0.7"], "optB88-vdW": ["-1.9 to 0.0", "-2.5 to 0.0", "-2.9 to 0.0"], "spread": [2.9, 3.1, 2.6]}, "at_250_C": "By r²SCAN+rVV10, on Cu(111) the precursor is taken up by reacting (AlEt₃ → C₆H₁₄Al* + H*, by C–H scission), at about 10^4 s⁻¹. On Cu(111) that holds only if the H that it loses doesn't return. On SiOCH the precursor is taken up by reacting (O–H* + AlEt₃ → O–AlEt₂* + C₂H₆), at about 10^4 s⁻¹. Its calculated uptake is within tenfold on the two by r²SCAN+rVV10, but left undecided between the two by rev-vdW-DF2 and optB88-vdW. It's over 1 s⁻¹ on both by all 3 methods."}, "run_times": {"about": "Measured hours of all the calculations that this pair draws on, most of which other records share. A card is a GPU.", "programs": ["dft", "dft", "PET-MAD-S 1.6.0", "simple-dftd3 1.7"], "r²SCAN+rVV10": {"core_hours": 594.15}, "rev-vdW-DF2": {"core_hours": 20.18}, "optB88-vdW": {"core_hours": 31.35}, "HSE06-D3(BJ)": {"core_hours": 7.84}, "ωB97M-V": {"core_hours": 25.65, "card_hours": 0.01}, "searches, and other runs": {"core_hours": 71.86, "card_hours": 0.03}}}